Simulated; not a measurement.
{"formula": "BaTaF7", "space_group": "Pa-3", "property": "point defect", "of": {"defect": "Ti on Ta's site"}, "method": {"name": "DD-RSH-CAM supercell at one k-point, with the atoms held where r²SCAN left them after a search in PBEsol, and corrected for its size", "program": "Our DFT code for the hybrid's energies, with VASP 6.6.1 for the search and the defect's orbitals, our DFT code for the band gap and the permittivities, and pydefect 0.10.1 for the correction", "known_error": "Four deep acceptors' levels were 0.4 to 1.2 eV deeper than measured. Those checks against measurement, and any on this hybrid's levels in the notes, took its energies from VASP, and weren't repeated with our DFT code's, which are used here."}, "notes": ["Where Ti has a partly filled d or f shell, its levels are less sure, since its structures and spins come from semilocal functionals, and a hybrid too can misplace such a shell.", "Each charge's spin was chosen at a k-point that splits degenerate levels, and in PBEsol unless another came close there, so a higher one may be the true one. Only the nearest neighbours are listed, so longer bonds may be left out.", "The remaining notes are on the crystal's structure and ground state.", "The gap of a halide in r²SCAN is typically 25 to 35% too narrow, by our tests."], "caution": "Some of these results are doubtful; see the notes after them.", "values": {"host_band_gap_eV": 11.71, "stable_charges": null, "transition_levels": [{"charges": "+1/0", "above_valence_band_eV": null, "below_conduction_band_eV": null}, {"charges": "0/-1", "above_valence_band_eV": 4.82, "below_conduction_band_eV": 6.89}, {"charges": "-1/-2", "above_valence_band_eV": 9.03, "below_conduction_band_eV": 2.67}]}, "structure": {"cell": {"a": 9.908}, "sites": [["Ba", "4a", 0, 0, 0], ["Ba", "4b", 0.5, 0.5, 0.5], ["Ta", "8c", 0.2234, 0.2234, 0.2234], ["F", "8c", 0.3358, 0.3358, 0.3358], ["F", "24d", 0.0529, 0.1178, 0.2561], ["F", "24d", 0.1008, 0.1348, 0.7747]], "relaxed_in": "r²SCAN", "starting_structure": "a calculated one from the Materials Project"}, "ground_state": {"method": "r²SCAN", "program": "our DFT code", "energy_above_hull_meV_per_atom": 0, "magnetic_order": "none"}, "notes_on_the_results": {"notes": ["Charges from +1 to −2 were calculated, in a supercell of 72 atoms whose images lie 9.9 Å apart. There, at one mean-value k-point, away from Γ, VASP relaxed 13 defect structures with PBEsol, and then, with r²SCAN, the best at each charge that the defect held. A relaxation stops, often at its first step in the second functional, once it is predicted to gain under 4 meV more in the first or 8 meV in the second, and that gain is counted. One that runs out of steps may have up to 50 meV left. The size correction (after Kumagai and Oba) uses a static permittivity of 10.0.", "VASP then ran DD-RSH-CAM on four of the defect's structures and on the perfect cell, with the atoms held. Those are the states that were stable in r²SCAN or might become so, with any other spin that lay lowest in PBEsol but that neither of the two could hold, and the hybrid hasn't tested any other charge. The valence-band top is the perfect cell's highest level, moved by r²SCAN's step from its k-point to the true top, and the gap of 11.7 eV is DD-RSH-CAM's by our DFT code. These values leave out spin–orbit coupling, which narrows the ground state's gap by 0.06 eV. DD-RSH-CAM's share of exact exchange falls from 100% at short range to 40% at long range, which is the inverse of the crystal's electronic permittivity, and is half way between at 0.3 Å. Where a band edge is made of d levels whose shell isn't full, DD-RSH-CAM's gap can be far too wide: by 1 to 3 eV in the monoxides from MnO to NiO (Liu et al., 2020, J. Phys.: Condens. Matter 32, 015502). In our tests it is 0.7 eV too wide in TiO₂, whose shell is empty, and in LiCoO₂, whose cobalt has no moment, it is 6.5 eV where HSE06 gives 4.2. Our DFT code then ran each of VASP's DD-RSH-CAM supercells again, with its own PAW files, starting from VASP's spins, and sought no other spin. The hybrid's energies and forces, the potentials for its size corrections and the perfect cell's levels are all our DFT code's. VASP's runs give only the shapes and heights of the defect's orbitals, which decide whether a state counts, and the atoms' shares of the spin.", "The study in r²SCAN has these doubts. At a charge of +1, but for the move of the valence-band top to HSE06's, holes are bound hardly more deeply than in the perfect crystal, if at all, and may lie on the host. So that charge isn't counted. Whether a charge more positive than 0 is stable isn't known, since that turns on an energy that this method can't give. The hybrid ran only on its structures, so a level beside a charge of +1 isn't settled here either.", "As the Fermi level rises through the gap, the defect's charge seems to go from +1 to 0, then −1, then −2. (+1/0) isn't settled, and came out 2.51 eV above the valence-band top and 9.20 eV below the conduction-band bottom. (0/−1) lies 4.82 eV above the valence-band top and 6.89 eV below the conduction-band bottom. (−1/−2) lies 9.03 eV above the valence-band top and 2.67 eV below the conduction-band bottom.", "Counting from the valence-band top, the study from r²SCAN's energies, in HSE06's gap of 8.1 eV, has (+1/0) at 1.01 eV; (0/−1) at 2.35 eV; (−1/−2) at 7.37 eV. That puts (+1/0) 7.05 eV, (0/−1) 5.71 eV and (−1/−2) 0.69 eV below HSE06's conduction-band bottom. Not all of that study's levels are settled.", "At a charge of −1, it has 7 F at 1.90 to 2.04 Å, where Ta had 7 F at 1.93 to 2.01 Å. At a charge of −2, with one unpaired electron and 99% of the atoms' spin on one Ti, it has 7 F at 2.01 to 2.10 Å, where Ta had 7 F at 1.93 to 2.01 Å. At a charge of 0, with one unpaired electron and 95% of the atoms' spin on two F, it has 7 F at 1.85 to 2.03 Å, where Ta had 7 F at 1.93 to 2.01 Å, and lies 0.3 Å off the site. At a charge of +1, with two unpaired electrons and 93% of the atoms' spin on three F, it has 7 F at 1.83 to 2.04 Å, where Ta had 7 F at 1.93 to 2.01 Å, and lies 0.3 Å off the site.", "At a charge of +1, DD-RSH-CAM leaves a force of 4.1 eV/Å, net of any in the perfect cell, on an atom, so that state might gain up to some tenths of an eV by relaxing.", "In the study in r²SCAN, the last electron at a charge of −2 is bound hardly more deeply, if at all, than one that traps itself in the perfect crystal, which gains 1.36 eV with its self-interaction avoided. So it may belong or pass to the host, and that charge may not be stable.", "The remaining notes are on the crystal's structure and ground state.", "Learned potentials relaxed some other structures of this formula and put them higher, and DFT didn't calculate them, so one may still be lower."]}, "run_times": {"this_property": ["Our DFT code, r²SCAN DFPT permittivity and Born charges with their ground state (72 atoms, 3×3×3 k-mesh, further k-points of its own for the field's response): 47 s on 16 vCPUs (AMD EPYC).", "Our DFT code, RPA@r²SCAN dielectric matrix at one q-point with its ground state (72 atoms, 1 k-point, 4,057 empty bands, 100 eV screening cutoff): 12 min on 16 vCPUs (Intel Xeon).", "Our DFT code, DD-RSH-CAM single point (72 atoms, 2×2×2 k-mesh): 8.4 min on 32 vCPUs (Intel Xeon).", "Our DFT code, DD-RSH-CAM's screened stand-in single point with band energies (72 atoms, 2×2×2 k-mesh, bands at 2 k-points): 12 min on 32 vCPUs (Intel Xeon).", "Our DFT code, r²SCAN single point (72 atoms, 3×3×3 k-mesh): 11 s on 16 vCPUs (AMD EPYC).", "Our DFT code, HSE06 single point with band energies (72 atoms, 2×2×2 k-mesh, bands at 2 k-points): 5.7 min on 32 vCPUs (AMD EPYC).", "Our DFT code, r²SCAN single point with band energies (72 atoms, 3×3×3 k-mesh, bands at 4 k-points): 15 s on 16 vCPUs (AMD EPYC).", "Our DFT code, r²SCAN DFPT Γ-point phonons, permittivity and Born charges with their ground state (72 atoms, 3×3×3 k-mesh, further k-points of its own for the field's response): 5.8 min on 16 vCPUs (AMD EPYC).", "pydefect, finite-size charge corrections, 19 runs: 2 to 4 s each on 4 vCPUs, summing to 49 s.", "Our DFT code, DD-RSH-CAM single point of a supercell, 5 runs (72 atoms, 1 k-point): from 12 min to 41 min (spin-polarised) on 4 vCPUs (Intel Xeon), summing to 2.2 h.", "Its runs, timed or not, include those on the perfect crystal, and the semilocal search for the defect's structures."]}}